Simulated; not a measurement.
{"formula": "Ce2ReC2", "space_group": "Pnma", "property": "altermagnetism and spin splitting", "method": {"name": "r²SCAN", "program": "dft", "known_error": "Its classing of a given order agreed with a second analysis for all 137 antiferromagnets in our tests, so it is as sure as the calculated order and structure."}, "notes": ["The values leave out spin–orbit coupling.", "The remaining notes are on the crystal's structure and ground state.", "r²SCAN leaves the 4f electron of trivalent Ce at the Fermi level, which can make an insulator a metal. A partly filled 4f shell has several states in r²SCAN, and a calculation can end in one that is up to 0.1 eV per atom above the lowest.", "r²SCAN can give a metal moments that are too large, or that the real one lacks, and can choose the wrong order."], "caution": "The crystal's structure or ground state is in some doubt; see the notes after the results.", "values": {"is_altermagnet": false, "largest_spin_moment_within_a_sphere_μB": 0.6, "best_other_order_less_best_altermagnet_meV_per_magnetic_atom": -16}, "structure": {"cell": {"a": 6.555, "b": 5.301, "c": 10.002}, "sites": [["Ce", "4c", 0.0203, 0.25, 0.2247], ["Ce", "4c", 0.1973, 0.25, 0.5455], ["Re", "4c", 0.232, 0.25, 0.861], ["C", "4c", 0.3223, 0.25, 0.0473], ["C", "4c", 0.4704, 0.25, 0.7433]], "relaxed_in": "r²SCAN", "starting_structure": "a calculated one from the Materials Project"}, "ground_state": {"method": "r²SCAN", "program": "dft", "energy_above_hull_meV_per_atom": 0, "magnetic_order": "antiferromagnetic", "kind_of_order_is_decided_in_this_method": false}, "notes_on_the_results": {"notes": ["In the calculated order, spins are parallel out to 3.43 Å, and opposed in all of the Ce1–Ce2 pairs at 3.70 Å and in all at 3.79 Å. An element's sites are numbered as they come in the structure. The real crystal's pattern can be another.", "It isn't an altermagnet, since an inversion takes one spin's atoms to the other's, which makes the two spins' bands the same at every k-point. Of the orders that were searched, the best altermagnet lies 16 meV per Ce higher. That compares the best order of each sort on the structure and k-points of the search's rougher runs, and so leaves out what each gains by relaxing.", "The remaining notes are on the crystal's structure and ground state.", "The magnetic order is undecided, since the lowest states are too close to rank with confidence."]}}